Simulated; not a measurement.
{"formula": "AuAsSe", "space_group": "Pca2_1", "property": "band gap under pressure", "method": {"name": "r²SCAN+rVV10, from cells of slightly less and more volume with the shape and atoms relaxed, at 0 K", "program": "dft", "known_error": "In our tests of r²SCAN on nine mostly stiff crystals without moments, the gap's dE/d ln V was on average 1.0 eV from the measured one and its dE/dP 7 meV per GPa, though a soft crystal's error per GPa can be many times that."}, "notes": ["Its molecules, chains or layers are only weakly bound to one another, so the modulus, and any slope per GPa, is rough.", "The slopes leave out spin–orbit coupling, which can change them.", "The remaining notes are on the crystal's structure and ground state.", "The crystal lies 16 meV per atom above another structure of this formula, one from our own calculations in space group Pbca."], "caution": "The crystal's structure or ground state is in some doubt; see the notes after the results.", "values": {"gap_slope_with_pressure_meV_per_GPa": -157, "gap_slope_with_log_volume_eV": 5.3, "least_direct_gap_slope_with_log_volume_eV": 3.57, "hydrostatic_bulk_modulus_GPa": 33.8}, "structure": {"cell": {"a": 8.079, "b": 5.978, "c": 5.791}, "sites": [["Au", "4a", 0.0025, 0.2413, 0], ["As", "4a", 0.1003, 0.1348, 0.3932], ["Se", "4a", 0.0964, 0.6386, 0.1003]], "relaxed_in": "r²SCAN+rVV10", "starting_structure": "a calculated one from the Open Quantum Materials Database"}, "ground_state": {"method": "r²SCAN+rVV10", "program": "dft", "energy_above_hull_meV_per_atom": 16, "band_gap_eV": 0.44, "band_gap_with_spin_orbit_eV": 0.44, "magnetic_order": "none"}, "notes_on_the_results": {"notes": ["With 2% less and more volume (steps of 0.02 in ln V), and the shape and atoms relaxed, the pressure changes by +0.74 and −0.62 GPa, which is a bulk modulus of 33.8 GPa. Each 1% of volume changes a by 0.91%, b by 0.07% and c by 0.02%.", "The r²SCAN+rVV10 gap changes by −117 meV when squeezed and by +95 meV when stretched, so dE/d ln V is 5.30 eV and dE/dP is −157.0 meV per GPa.", "The least direct gap changes by −73 meV when squeezed and by +69 meV when stretched, so its dE/d ln V is 3.57 eV and its dE/dP is −105.5 meV per GPa.", "The remaining notes are on the crystal's structure and ground state.", "In r²SCAN+rVV10, a gap as narrow as this crystal's is often half the real one, or less."]}, "run_times": {"this_property": ["r²SCAN+rVV10 relaxation in a fixed cell, 6 runs (12 atoms, 150 k-points): from 13 s (1 step) to 31 s (5 steps) on 16 vCPUs (AMD EPYC), summing to 2.4 min.", "r²SCAN+rVV10 single point with band energies, 3 runs (12 atoms, bands at 52 k-points): from 12 s (96 k-points) to 13 s (90 k-points) on 16 vCPUs (AMD EPYC), summing to 37 s.", "Together these used 47 vCPU-minutes."]}}